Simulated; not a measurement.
{"kind": "a ferroelectric domain wall's energy and its barrier to moving", "material": "Hf₀.₅Zr₀.₅O₂ (ordered, in planes that alternate along c)", "phase": "the polar orthorhombic phase (Pca2₁), with its long axis a, its polar and spacer layers of oxygen stacked along b, and its polar axis c. Its non-polar parent is taken as the cubic fluorite", "condition": "a bulk crystal strained across its polar axis, by +1% in both directions, with c relaxed, as in a film", "wall": "180° wall on (010), with the tetragonal pattern reversed and the polar layers in register, which is locally Pbca", "domains": "B is A under the operation (a,b,−c) about a cation's site of the cubic fluorite. The tetragonal pattern is the oxygen columns' alternating shift along a.", "route": "As the wall moves, each oxygen stays within its own tetrahedron of cations. A layer at the wall can shear into the monoclinic phase, which may be lower, and isn't counted as a form of this wall.", "method": "Plane-wave PAW DFT at 0 K, with no applied field and no zero-point energy, in our DFT code, whose builds are named with the runs below. The main method is r²SCAN+rVV10, on whose forces the structures were relaxed. The periodic cell has 132 sites and two walls, and is 56 Å long. Its first two vectors are the single domain's, and its third was free, under that domain's own stress, so that the energies are enthalpies. The two domains were joined at a plane and relaxed, from 1 start. The learned potential PET-MAD then relaxed 15 shaken or shifted copies of one wall, and found no other low form that passed our tests, which bar a sheared one. The step is a climbing elastic band of 9 images, on which one wall moves by 5.09 Å to its next like place, everywhere at once. PET-MAD relaxed 4 starting paths, and DFT 2 of them, with steps that the potential proposed. The barrier counts from the wall's own form, and a band can pass a monoclinic layer that lies lower than its images show. For those starts and steps, a rough term for long-range electric fields was added to the potential. All that was done again in r²SCAN and PBEsol, each from its own relaxed crystal. The values in LDA and HSE06 are single points on the main method's structures, stretched to each one's own lattice, which tend to agree better than separate relaxations would. Our DFT code's energies are on a 4×4×1 k-mesh through Γ, where the relaxations had it shifted, at a cutoff of 540 eV (510 in HSE06). Its search for lower electronic states was on for each of those points, which were closed shells, without spin. A real wall moves far more easily, by small nuclei and with the help of heat.", "numerical_checks": "In a few early wurtzites and PbTiO₃, VASP's wall energies and barriers on the same structures lay within 3% of these. In 19 walls a search three times as wide changed no energy by over 0.1%, and lowered no barrier by over 3.4 mJ/m² (7%). In short cells of 17 wurtzites and PbTiO₃ the RPA's wall energies lay 3 to 14% over r²SCAN's, and its barriers within 9%. In AgI, CuI and CuBr its energies were 25 to 290% higher, and its barriers up to 41%. In nine fluorites its energies lay within 3%, but for the Pbca wall's, which were about 10 mJ/m² (35 to 71%) lower, and its barriers were up to 54% higher. In longer cells GaN's values moved by under 1%, and the energy and barrier of PbTiO₃'s 90° wall by 1.5 and 11%.", "series": ["The 180° wall on (010), with the tetragonal pattern reversed and the polar layers in register, which is locally Pbca, moving so that each oxygen stays within its own tetrahedron of cations, in bulk Hf₀.₅Zr₀.₅O₂ (ordered, in planes that alternate along c) that is strained across its polar axis, changing the biaxial strain"], "lab_check": "No measured wall energy, barrier or binding energy was found for HfO₂ or ZrO₂, so these values are unchecked. Of the first twelve 180° walls calculated in Hf₀.₅Zr₀.₅O₂, the main method's lowest is the one that is locally Pbca, which is the one that has been imaged (PMC8814215). That is a weak test, since earlier calculations agree. A preprint's line scans find more La at two of HfO₂'s walls than in the domains (arXiv:2603.15041), and our mark, set beforehand, was that La paired with a vacancy binds by over 0.05 eV at more than half of the walls. It does so at four of the six that were calculated, one of them by only 0.07 eV, and the other two give no binding, since the vacancy hops. That too is weak, as it tests only a sign, and our rule for telling a hop was settled after those runs.", "wall_energy_mJ_per_m2": {"r²SCAN+rVV10": -9.0, "r²SCAN": 5.1, "PBEsol": -4.9, "LDA": -16.6, "HSE06": 12.0}, "barrier_to_one_step_mJ_per_m2": {"r²SCAN+rVV10": 600.1, "r²SCAN": 567.5, "PBEsol": 551.6, "LDA": 568.8, "HSE06": 553.1}, "agreement": "The methods disagree on the sign of the wall's energy, and span 172% of the largest value. The methods agree on the sign of the barrier, and span 8% of the largest value.", "frame": "The wall lies in the xy plane, with the domain A above it and B below, and a step moves it upwards, so that B grows. From the non-polar parent, A's cations are shifted against its anions towards +x, and B's towards −x, and at a 90° wall both towards +z as well. A row is a line of atoms along x.", "in_r²SCAN+rVV10": {"single_domain": {"lattice_Å": {"a": 5.303, "b": 5.089, "c": 5.032}, "tensile_stress_GPa": {"a": 4.4, "b": 4.6, "c": 0.0}, "change_of_polarisation_as_the_wall_passes_by_Berry_phases_µC_per_cm2": 100.6}, "expansion_across_the_wall_pm": -3, "offset_of_A's_cation_lattice_from_B's_along_x_and_y_pm": [-9, 0], "rows_across_the_wall": {"columns": "element, height above the wall (Å), shift along x (Å) from the middle of its four cations in the cubic parent", "rows": ["O -7.6 0.559", "O -7.6 0.561", "O -5.1 0.000", "O -5.1 0.000", "O -2.5 0.592", "O -2.5 0.604", "O 0.0 0.014", "O 0.0 -0.014", "O 2.5 -0.604", "O 2.5 -0.592", "O 5.1 0.000", "O 5.1 0.000", "O 7.6 -0.561", "O 7.6 -0.559"]}, "bonds_and_charges": {"about": "An ion's neighbours are the counter-ions within 1.27 times the mean of its three shortest bonds.", "in_a_domain": {"O": {"least_and_most_Bader_charge": [-1.36, -1.34]}, "Hf": {"ions_by_number_of_neighbours": {"7": 2}, "shortest_mean_longest_bond_Å": [2.041, 2.154, 2.265], "least_and_most_Bader_charge": [2.73, 2.73]}, "Zr": {"ions_by_number_of_neighbours": {"7": 2}, "shortest_mean_longest_bond_Å": [2.04, 2.169, 2.274], "least_and_most_Bader_charge": [2.69, 2.69]}}, "within_2.9_Å_of_the_wall": {"O": {"least_and_most_Bader_charge": [-1.36, -1.34]}, "Hf": {"ions_by_number_of_neighbours": {"7": 2}, "shortest_mean_longest_bond_Å": [2.044, 2.151, 2.22], "least_and_most_Bader_charge": [2.73, 2.73]}, "Zr": {"ions_by_number_of_neighbours": {"7": 2}, "shortest_mean_longest_bond_Å": [2.042, 2.167, 2.234], "least_and_most_Bader_charge": [2.69, 2.69]}}, "the_same_at_the_top_of_the_step": {"Hf": {"ions_by_number_of_neighbours": {"7": 1, "8": 1}, "shortest_mean_longest_bond_Å": [2.044, 2.198, 2.501], "least_and_most_Bader_charge": [2.72, 2.75]}, "Zr": {"ions_by_number_of_neighbours": {"7": 1, "8": 1}, "shortest_mean_longest_bond_Å": [2.054, 2.207, 2.416], "least_and_most_Bader_charge": [2.69, 2.71]}, "O": {"least_and_most_Bader_charge": [-1.37, -1.33]}}}, "step": {"wall's_area_in_the_cell_Å2": 26.7, "images'_energies_meV": [0, 150, 678, 999, 641, 56, 637, 1000, 682, 152, 0], "share_of_the_step's_dipole_by_formal_charges": [0.0, 0.08, 0.2, 0.35, 0.48, 0.5, 0.52, 0.65, 0.8, 0.92, 1.0], "furthest_move": "O, by 1.77 Å", "order": "The cell's 2 moving rows go one after another.", "field_that_would_tilt_every_image_below_the_start_to_first_order_MV_per_cm": 39.0}}, "in_r²SCAN": {"lattice_Å": {"a": 5.318, "b": 5.101, "c": 5.049}, "tensile_stress_GPa": {"a": 4.2, "b": 4.5, "c": 0.0}, "change_of_polarisation_as_the_wall_passes_by_Berry_phases_µC_per_cm2": 95.7}, "in_PBEsol": {"lattice_Å": {"a": 5.295, "b": 5.084, "c": 5.024}, "tensile_stress_GPa": {"a": 4.3, "b": 4.4, "c": 0.0}, "change_of_polarisation_as_the_wall_passes_by_Berry_phases_µC_per_cm2": 101.8}, "band_edges": {"about": "On the k-mesh, with the potentials lined up in the middles of the domains.", "r²SCAN+rVV10": {"gap_of_a_single_domain_eV": 4.495, "gap_of_the_cell_with_walls_eV": 4.431, "shifts_of_its_valence_and_conduction_edges_eV": [0.0, -0.07]}, "HSE06": {"gap_of_a_single_domain_eV": 5.605, "gap_of_the_cell_with_walls_eV": 5.538, "shifts_of_its_valence_and_conduction_edges_eV": [0.0, -0.07]}}, "structure_in_r²SCAN+rVV10": {"about": "The atoms within 5.5 Å of the plane where the domains were joined, in Å.", "cell": [[5.032, 0.0, 0.0], [0.0, 5.303, 0.0], [0.0, 0.001, 55.917]], "atoms": ["O 1.296 1.424 -4.885", "O 3.827 1.223 -4.886", "O 1.297 4.078 -5.269", "O 3.828 3.873 -5.268", "Hf 0.048 2.823 -3.894", "Zr 2.564 -0.171 -3.887", "O 1.879 0.659 -2.142", "O 4.404 1.942 -2.171", "O 1.889 3.313 -2.925", "O 4.417 4.594 -2.900", "Hf 0.019 0.179 -1.173", "Zr 2.534 2.474 -1.178", "O 1.267 1.386 0.211", "O 3.799 1.270 0.214", "O 1.239 3.921 -0.218", "O 3.771 4.037 -0.215", "Hf -0.013 2.831 1.169", "Zr 2.504 -0.177 1.174", "O 0.621 1.942 2.896", "O 3.149 0.661 2.922", "O 0.634 4.593 2.167", "O 3.160 3.311 2.138", "Hf -0.042 0.171 3.890", "Zr 2.474 2.480 3.884", "O 1.211 1.221 5.264", "O 3.742 1.426 5.266", "O 1.211 3.875 4.882", "O 3.742 4.076 4.882"]}, "run_times": ["r²SCAN+rVV10 relaxation of the unit cell in our DFT code, with starts or steps proposed by the learned potential PET-MAD, and its Berry phases, 2 runs (12 atoms): 55 to 118 s each on 8 vCPUs (AMD EPYC).", "r²SCAN+rVV10 relaxations and elastic bands of a clean wall in our DFT code, with starts or steps proposed by the learned potential PET-MAD and a rough term for long-range fields (132 atoms): 11,214 s on 16 vCPUs (AMD EPYC).", "r²SCAN+rVV10 single points in our DFT code, with a search for lower electronic states (132 atoms): 961 s on 16 vCPUs (AMD EPYC).", "LDA relaxation of the unit cell in our DFT code, with starts or steps proposed by the learned potential PET-MAD, and its Berry phases, 2 runs (12 atoms): 55 to 94 s each on 8 vCPUs (AMD EPYC).", "LDA single points in our DFT code, with a search for lower electronic states (132 atoms): 262 s on 16 vCPUs (AMD EPYC).", "HSE06 relaxation of the unit cell in our DFT code, with starts or steps proposed by the learned potential PET-MAD, 2 runs (12 atoms): 60 to 105 s each on 8 vCPUs (AMD EPYC).", "HSE06 single points in our DFT code, with a search for lower electronic states (132 atoms): 144 s on one H200.", "r²SCAN relaxation of the unit cell in our DFT code, with starts or steps proposed by the learned potential PET-MAD, and its Berry phases, 2 runs (12 atoms): 61 to 97 s each on 8 vCPUs (AMD EPYC).", "r²SCAN relaxations and elastic bands of a clean wall in our DFT code, with starts or steps proposed by the learned potential PET-MAD and a rough term for long-range fields (132 atoms): 7,683 s on 16 vCPUs (AMD EPYC).", "r²SCAN single points in our DFT code, with a search for lower electronic states (132 atoms): 1,094 s on 16 vCPUs (AMD EPYC).", "PBEsol relaxation of the unit cell in our DFT code, with starts or steps proposed by the learned potential PET-MAD, and its Berry phases, 2 runs (12 atoms): 62 to 91 s each on 8 vCPUs (AMD EPYC).", "PBEsol relaxations and elastic bands of a clean wall in our DFT code, with starts or steps proposed by the learned potential PET-MAD and a rough term for long-range fields (132 atoms): 8,805 s on 16 vCPUs (AMD EPYC).", "PBEsol single points in our DFT code, with a search for lower electronic states (132 atoms): 313 s on 16 vCPUs (AMD EPYC)."]}